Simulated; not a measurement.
{"formula": "Pb2In3PaTe6", "space_group": "C2/m", "property": "band gap", "method": {"name": "HSE06, without phonons or spin–orbit coupling, but for the values that name the coupling", "program": "dft", "known_error": "In our three tests on gaps that end in an empty f level, HSE06 without spin–orbit coupling lay 0 to 1.1 eV above the measured optical gap."}, "notes": ["The change that spin–orbit coupling makes to the gap is from HSE06 made self-consistent with it.", "Coordinates of k are in the reciprocal axes of the conventional cell.", "The remaining notes are on the crystal's structure and ground state.", "Few compounds of Pa have been made, so a missing competing phase is likelier than usual."], "structure": {"cell": {"a": 7.867, "b": 13.494, "c": 8.167, "beta": 108.29}, "sites": [["Pb", "4g", 0, 0.1661, 0], ["In", "2c", 0, 0, 0.5], ["In", "4h", 0, 0.3304, 0.5], ["Pa", "2b", 0, 0.5, 0], ["Te", "4i", 0.2703, 0, 0.2388], ["Te", "8j", 0.2314, 0.3444, 0.2297]], "relaxed_in": "r²SCAN+rVV10", "starting_structure": "a calculated one from the Alexandria database"}, "values": {"band_gap_eV": 0.93, "gap_type": "indirect", "valence_top_at": "zone-boundary point k = (0, 0, 0.5)", "conduction_bottom_at": "zone-boundary point k = (0.5, 0.5, −0.5)", "least_direct_gap_eV": 1.08, "least_direct_gap_at": "zone-boundary point k = (0, 0, 0.5)", "band_gap_with_spin_orbit_eV": 0.8, "least_direct_gap_with_spin_orbit_eV": 0.99}, "ground_state": {"method": "r²SCAN+rVV10", "program": "dft", "energy_above_hull_meV_per_atom": 33, "band_gap_eV": 0.51, "band_gap_with_spin_orbit_eV": 0.4, "magnetic_order": "none"}, "notes_on_the_results": {"notes": ["The coupling changes the ground state's gap by at most a third, and on average narrows its direct gaps by under a third of the least one, so the bands are taken not to be inverted by it."]}, "run_times": {"this_property": ["HSE06 single point with band energies (12 atoms, 36 k-points, bands at 4 k-points): 2.5 min on 32 vCPUs (Intel Xeon).", "HSE06 single point with band energies, 2 runs (12 atoms): 97 s (12 k-points, bands at 4 k-points) and 3.5 min (3×3×3 k-mesh, bands at 6 k-points) on 16 vCPUs (Intel Xeon).", "HSE06 single point (12 atoms, 36 k-points): 86 s on 32 vCPUs (Intel Xeon).", "HSE06 single point, 2 runs (12 atoms): 69 s (12 k-points) and 1.9 min (3×3×3 k-mesh) on 16 vCPUs (Intel Xeon).", "HSE06+SOC single point with band energies (12 atoms, 3×3×3 k-mesh, bands at 3 k-points): 16 min on 16 vCPUs (AMD EPYC).", "Together these used 8.5 vCPU-hours."]}}